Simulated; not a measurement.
{"material": "amorphous SiO₂ on SiGe₃", "family": "amorphous insulators on silicon, germanium and other cubic channels", "design": {"channel": "SiGe3", "host": "Si", "guest": "Si", "share": 0.5, "nitrogen": 0}, "what": "one periodic stack of amorphous SiO₂ and SiGe₃(001), with two interfaces", "formula": "Ge64O108Si70", "method": "A stack is periodic, with two abrupt interfaces on SiGe₃(001), and has no native oxide, interlayer, hydrogen or fixed charge. The insulator has just enough extra anions to take the electrons of the faces' cut bonds. The channel is an unstrained, ordered cell of eight atoms, and not a random alloy. The insulator was melted and quenched between the faces by the learned potential PET-MAD, with every mass set to 25 u, under restraints that keep the channel whole, its back bonds free of anions, the anions apart and the film unpolarised. Then r²SCAN relaxed it for up to about eight steps at one k-point, with the channel's inner planes held, and lined up the two sides by the potentials at their atoms. The insulator's edges are medians over 6 cells of the glass alone, which PET-MAD quenched and r²SCAN relaxed. They are from PBE0 with 1/ε∞ of exact exchange, in one snapshot of PET-MAD's zero-point and 300 K vibrations. The channel's edges are HSE06's at r²SCAN's lattice, with the valence edge raised as spin–orbit coupling raises r²SCAN's. The code is our DFT code, but for the channel's lattice and spin–orbit shift and the glass's ε∞, which are VASP's.", "check_against_measurements": {"summary": "This method failed its check, against internal photoemission from one group on 12 channels and photoemission from seven groups on silicon. Between channels, a change in the insulator's conduction edge over the channel's valence edge was 0.68 eV off (root mean square), where 0.5 was allowed and predicting no change gives 0.70. A change of insulator was 0.69 eV off for electrons, against 0.64, and 0.87 for holes, against 0.92. Without silica, both were about twice as far off as predicting no change. Against internal photoemission, the conduction edges of insulators other than silica lay 0.5 eV too low on silicon, on average, and 0.5 eV too high on germanium. Barriers for holes were 0.7 eV too high on average, and Al₂O₃'s and HfO₂'s on silicon 0.9 to 2.3 eV too high. Nine of the alloy channels weren't compared, SiGe among them. The channel's gap, which the barrier for electrons subtracts, is unchecked, as are the density, the permittivity and the bonds.", "properties": {}}, "caveats": ["The potential feels no long-range field, and it sets where the ions near the interface end up, and so the interface's dipole. Melting eight pairs again in r²SCAN moved their mean barriers by up to 0.7 eV, and the standard errors leave that out.", "A stack has a gap if r²SCAN gives it over 0.3 eV at its one k-point. The others are averaged in, and the mean is unsound if they are the majority.", "By our own rule, a cell is partly crystallised if its cations' strongest Bragg peak is over half a perfect crystal's. Glassy ones have 0.15 to 0.4 of it, and some lie between.", "The hybrid's gaps of these glasses can miss those of real films by about 2 eV either way. Silica's is 9.9 eV against a measured 8.9 (Afanas'ev and Stesmans, 2000)."], "this_stack": {"electron_barrier_ev": 3.936, "hole_barrier_ev": 5.077, "r2scan_gap_at_one_k_point_ev": 0.513}, "mean_of_all_stacks": {"electron_barrier_ev": 3.938, "hole_barrier_ev": 5.075, "percent_with_a_gap": 80.0}, "partly_crystallised": false, "strongest_bragg_peak_of_the_cations": 0.212, "mean_atom_of_the_channel_faces": {"bonds_to_insulator_anions": 2.0, "bonds_to_insulator_cations": 0.0, "bonds_along_the_face": 0.0, "share_with_under_four_bonds": 0.188}, "largest_force_left_ev_angstrom": 0.05, "quench_ps": 13.8, "structure_from_learned_potential": {"lattice_angstrom": [[11.229, 0.0, 0.0], [0.0, 11.229, 0.0], [0.0, 0.0, 32.803]], "sites_fractional": [["Ge", 0.9934, 0.9927, 0.4334], ["Ge", 0.2104, 0.2221, 0.4256], ["Ge", 0.979, 0.4873, 0.434], ["Ge", 0.2576, 0.7857, 0.4207], ["Ge", 0.5405, 0.019, 0.428], ["Ge", 0.7354, 0.2375, 0.4168], ["Ge", 0.5185, 0.4909, 0.4271], ["Ge", 0.7879, 0.7511, 0.4289], ["Ge", 0.3758, 0.1198, 0.3888], ["Ge", 0.3878, 0.6345, 0.3878], ["Ge", 0.8829, 0.114, 0.384], ["Ge", 0.8852, 0.6187, 0.3823], ["Si", 0.1179, 0.3768, 0.3863], ["Si", 0.1168, 0.8901, 0.3815], ["Si", 0.6276, 0.3788, 0.3781], ["Si", 0.6418, 0.8714, 0.3873], ["Si", 0.2515, 0.0026, 0.3427], ["Si", 0.2508, 0.5039, 0.3463], ["Si", 0.75, 0.9972, 0.3426], ["Si", 0.7542, 0.5019, 0.341], ["Ge", 0.0002, 0.2526, 0.3426], ["Ge", 0.0045, 0.753, 0.3416], ["Ge", 0.4954, 0.2475, 0.3427], ["Ge", 0.5093, 0.7563, 0.3435], ["Ge", 0.1264, 0.1236, 0.2995], ["Ge", 0.3736, 0.3764, 0.2995], ["Ge", 0.1264, 0.6236, 0.2995], ["Ge", 0.3736, 0.8764, 0.2995], ["Ge", 0.6264, 0.1236, 0.2995], ["Ge", 0.8736, 0.3764, 0.2995], ["Ge", 0.6264, 0.6236, 0.2995], ["Ge", 0.8736, 0.8764, 0.2995], ["Ge", 0.0014, 0.9986, 0.2558], ["Ge", 0.2486, 0.2514, 0.2558], ["Ge", 0.0014, 0.4986, 0.2558], ["Ge", 0.2486, 0.7514, 0.2558], ["Ge", 0.5014, 0.9986, 0.2558], ["Ge", 0.7486, 0.2514, 0.2558], ["Ge", 0.5014, 0.4986, 0.2558], ["Ge", 0.7486, 0.7514, 0.2558], ["Ge", 0.3736, 0.1236, 0.213], ["Ge", 0.3736, 0.6236, 0.213], ["Ge", 0.8736, 0.1236, 0.213], ["Ge", 0.8736, 0.6236, 0.213], ["Si", 0.1264, 0.3764, 0.213], ["Si", 0.1264, 0.8764, 0.213], ["Si", 0.6264, 0.3764, 0.213], ["Si", 0.6264, 0.8764, 0.213], ["Si", 0.2486, 0.9986, 0.1712], ["Si", 0.2486, 0.4986, 0.1712], ["Si", 0.7486, 0.9986, 0.1712], ["Si", 0.7486, 0.4986, 0.1712], ["Ge", 0.0014, 0.2514, 0.1712], ["Ge", 0.0014, 0.7514, 0.1712], ["Ge", 0.5014, 0.2514, 0.1712], ["Ge", 0.5014, 0.7514, 0.1712], ["Ge", 0.1264, 0.1236, 0.1284], ["Ge", 0.3736, 0.3764, 0.1284], ["Ge", 0.1264, 0.6236, 0.1284], ["Ge", 0.3736, 0.8764, 0.1284], ["Ge", 0.6264, 0.1236, 0.1284], ["Ge", 0.8736, 0.3764, 0.1284], ["Ge", 0.6264, 0.6236, 0.1284], ["Ge", 0.8736, 0.8764, 0.1284], ["Ge", 0.0098, 0.9903, 0.0843], ["Ge", 0.2523, 0.2445, 0.0844], ["Ge", 0.9996, 0.4974, 0.0869], ["Ge", 0.2557, 0.7501, 0.0847], ["Ge", 0.4966, 0.0065, 0.0828], ["Ge", 0.7414, 0.2612, 0.0827], ["Ge", 0.5066, 0.4993, 0.0821], ["Ge", 0.7499, 0.756, 0.0834], ["Ge", 0.3755, 0.1338, 0.0352], ["Ge", 0.3859, 0.6331, 0.041], ["Ge", 0.8645, 0.1111, 0.0481], ["Ge", 0.8802, 0.6206, 0.0436], ["Si", 0.1325, 0.3798, 0.0466], ["Si", 0.1441, 0.8738, 0.04], ["Si", 0.6287, 0.3889, 0.034], ["Si", 0.6318, 0.8931, 0.042], ["Si", 0.2846, 0.9729, 0.9943], ["Si", 0.2528, 0.5055, 0.0059], ["Si", 0.7408, 0.0184, 0.9911], ["Si", 0.7415, 0.544, 0.9944], ["Ge", 0.9793, 0.2656, 0.0155], ["Ge", 0.0494, 0.7031, 0.0059], ["Ge", 0.4623, 0.3002, 0.9853], ["Ge", 0.5166, 0.7628, 0.9969], ["Si", 0.1758, 0.0655, 0.7649], ["Si", 0.8558, 0.6437, 0.7215], ["Si", 0.2993, 0.6163, 0.8115], ["O", 0.9233, 0.0441, 0.836], ["O", 0.4439, 0.9804, 0.7168], ["Si", 0.3666, 0.5519, 0.6629], ["O", 0.7004, 0.2792, 0.568], ["O", 0.2984, 0.8917, 0.6592], ["O", 0.5589, 0.7694, 0.9437], ["O", 0.0134, 0.581, 0.612], ["O", 0.3469, 0.8511, 0.5277], ["Si", 0.6498, 0.8674, 0.9259], ["Si", 0.1893, 0.349, 0.6768], ["O", 0.2342, 0.7032, 0.844], ["Si", 0.4016, 0.7055, 0.7363], ["Si", 0.2303, 0.7796, 0.6383], ["O", 0.2, 0.3684, 0.7256], ["O", 0.2071, 0.8195, 0.592], ["O", 0.6084, 0.332, 0.8469], ["O", 0.2158, 0.0212, 0.9525], ["Si", 0.7492, 0.5212, 0.4843], ["O", 0.1027, 0.2633, 0.8723], ["O", 0.0084, 0.9414, 0.9258], ["Si", 0.7115, 0.8155, 0.7825], ["O", 0.3326, 0.1832, 0.8551], ["Si", 0.303, 0.7394, 0.8859], ["O", 0.2632, 0.198, 0.5725], ["O", 0.9022, 0.853, 0.4348], ["O", 0.6434, 0.9808, 0.9562], ["O", 0.1349, 0.9366, 0.5266], ["O", 0.4231, 0.8, 0.8692], ["O", 0.1787, 0.6767, 0.4481], ["O", 0.3739, 0.5866, 0.7106], ["O", 0.8953, 0.3898, 0.5936], ["O", 0.7766, 0.7417, 0.7456], ["Si", 0.8661, 0.1736, 0.7162], ["O", 0.2285, 0.3404, 0.8095], ["Si", 0.6223, 0.2614, 0.8045], ["O", 0.1509, 0.5912, 0.9852], ["Si", 0.5255, 0.8732, 0.846], ["O", 0.5059, 0.4546, 0.9043], ["O", 0.0669, 0.1697, 0.5321], ["O", 0.6619, 0.9295, 0.755], ["Si", 0.7271, 0.3943, 0.7255], ["O", 0.7668, 0.4828, 0.5316], ["Si", 0.2107, 0.8248, 0.5436], ["Si", 0.3757, 0.1864, 0.5417], ["Si", 0.8093, 0.2571, 0.9446], ["O", 0.3775, 0.522, 0.8381], ["Si", 0.3272, 0.3836, 0.4857], ["O", 0.3378, 0.4129, 0.9815], ["O", 0.6317, 0.6315, 0.9998], ["O", 0.8972, 0.2126, 0.9084], ["O", 0.8896, 0.6647, 0.8831], ["O", 0.9741, 0.621, 0.8145], ["O", 0.108, 0.1923, 0.7648], ["O", 0.8438, 0.3147, 0.717], ["O", 0.2838, 0.3864, 0.8903], ["O", 0.7896, 0.8296, 0.923], ["Si", 0.9848, 0.696, 0.6404], ["O", 0.2192, 0.2958, 0.4734], ["Si", 0.5953, 0.2119, 0.5939], ["Si", 0.0452, 0.9666, 0.8368], ["O", 0.9436, 0.9955, 0.5661], ["Si", 0.9197, 0.7301, 0.8405], ["O", 0.7775, 0.662, 0.4749], ["Si", 0.2368, 0.2922, 0.8567], ["Si", 0.3772, 0.4951, 0.8869], ["O", 0.755, 0.1553, 0.9732], ["O", 0.8146, 0.8038, 0.8174], ["O", 0.6329, 0.9261, 0.6741], ["O", 0.8062, 0.5448, 0.9494], ["Si", 0.4016, 0.1167, 0.8176], ["O", 0.7203, 0.513, 0.8767], ["O", 0.5316, 0.3126, 0.6217], ["O", 0.5143, 0.9507, 0.4763], ["Si", 0.7148, 0.033, 0.6567], ["O", 0.2186, 0.823, 0.913], ["Si", 0.8428, 0.5406, 0.9012], ["O", 0.1907, 0.5785, 0.7815], ["O", 0.4083, 0.391, 0.4446], ["O", 0.4985, 0.5356, 0.6453], ["O", 0.9915, 0.6244, 0.7377], ["O", 0.0426, 0.5294, 0.4817], ["Si", 0.1652, 0.6036, 0.4903], ["Si", 0.0473, 0.5627, 0.7778], ["O", 0.2773, 0.5141, 0.498], ["O", 0.6399, 0.391, 0.6865], ["O", 0.4937, 0.2053, 0.7949], ["O", 0.662, 0.3469, 0.7668], ["O", 0.0662, 0.3979, 0.6556], ["O", 0.301, 0.9088, 0.4522], ["Si", 0.149, 0.9496, 0.9155], ["O", 0.2963, 0.8031, 0.7313], ["Si", 0.0229, 0.4376, 0.6097], ["Si", 0.7645, 0.4086, 0.5746], ["O", 0.2017, 0.0138, 0.7196], ["O", 0.8853, 0.1262, 0.7621], ["Si", 0.5924, 0.4297, 0.6418], ["O", 0.018, 0.8308, 0.8489], ["Si", 0.0245, 0.0312, 0.527], ["O", 0.4024, 0.6724, 0.7836], ["O", 0.0305, 0.4188, 0.7764], ["O", 0.1154, 0.3837, 0.5749], ["Si", 0.0767, 0.1313, 0.6525], ["Si", 0.1241, 0.2382, 0.5709], ["O", 0.5264, 0.7646, 0.7213], ["Si", 0.1437, 0.3313, 0.7694], ["O", 0.1958, 0.2057, 0.6668], ["O", 0.833, 0.9822, 0.6363], ["O", 0.2962, 0.427, 0.6573], ["O", 0.4971, 0.1509, 0.5647], ["O", 0.776, 0.5273, 0.7293], ["O", 0.6975, 0.3276, 0.924], ["O", 0.9056, 0.2732, 0.8305], ["O", 0.1454, 0.01, 0.8701], ["O", 0.1096, 0.1108, 0.4364], ["O", 0.0448, 0.1947, 0.6095], ["Si", 0.859, 0.1488, 0.8101], ["Si", 0.9634, 0.299, 0.8751], ["O", 0.1606, 0.6982, 0.527], ["O", 0.3858, 0.877, 0.9858], ["Si", 0.6322, 0.4047, 0.888], ["O", 0.3344, 0.6161, 0.91], ["O", 0.1002, 0.9716, 0.7913], ["O", 0.3047, 0.0816, 0.7842], ["O", 0.6105, 0.5002, 0.4712], ["O", 0.3108, 0.6605, 0.6373], ["O", 0.4695, 0.9967, 0.83], ["O", 0.7154, 0.1535, 0.813], ["O", 0.9776, 0.739, 0.9598], ["O", 0.6218, 0.9081, 0.88], ["O", 0.8953, 0.3352, 0.9758], ["O", 0.5921, 0.7956, 0.8107], ["O", 0.1078, 0.742, 0.6614], ["O", 0.9469, 0.8003, 0.609], ["O", 0.6339, 0.1429, 0.442], ["O", 0.7499, 0.1142, 0.6956], ["Si", 0.9095, 0.8592, 0.9476], ["Si", 0.3113, 0.9273, 0.7067], ["Si", 0.5686, 0.9039, 0.7175], ["O", 0.399, 0.3177, 0.5218], ["O", 0.6464, 0.1082, 0.6225], ["O", 0.8363, 0.4338, 0.455], ["O", 0.6914, 0.4788, 0.6099], ["O", 0.0661, 0.9918, 0.6382], ["O", 0.8628, 0.938, 0.9862], ["O", 0.9805, 0.1489, 0.6883], ["Si", 0.9498, 0.9435, 0.6119], ["O", 0.9389, 0.435, 0.8904], ["Si", 0.3771, 0.9486, 0.4927], ["O", 0.9522, 0.0181, 0.4851], ["O", 0.3482, 0.084, 0.5075], ["O", 0.8789, 0.675, 0.6737]]}, "structure_after_r2scan": {"lattice_angstrom": [[11.229, 0.0, 0.0], [0.0, 11.229, 0.0], [0.0, 0.0, 32.803]], "sites_fractional": [["Ge", 0.9854, 0.9866, 0.4311], ["Ge", 0.1998, 0.2137, 0.4258], ["Ge", 0.9679, 0.4805, 0.4326], ["Ge", 0.2485, 0.7734, 0.4187], ["Ge", 0.5321, 0.0164, 0.4287], ["Ge", 0.721, 0.2325, 0.4157], ["Ge", 0.5055, 0.4878, 0.4264], ["Ge", 0.784, 0.7484, 0.429], ["Ge", 0.3689, 0.1176, 0.3898], ["Ge", 0.3848, 0.633, 0.3868], ["Ge", 0.8751, 0.1148, 0.3849], ["Ge", 0.8773, 0.6155, 0.3822], ["Si", 0.1116, 0.3703, 0.3869], ["Si", 0.1122, 0.8839, 0.3808], ["Si", 0.6187, 0.3786, 0.3781], ["Si", 0.639, 0.8722, 0.3888], ["Si", 0.2486, 0.9988, 0.3426], ["Si", 0.2475, 0.4997, 0.3462], ["Si", 0.7471, 0.9957, 0.3425], ["Si", 0.7502, 0.4979, 0.3405], ["Ge", 0.9958, 0.2491, 0.3421], ["Ge", 0.9998, 0.7481, 0.341], ["Ge", 0.4909, 0.2422, 0.3425], ["Ge", 0.5092, 0.7558, 0.3435], ["Ge", 0.1264, 0.1236, 0.2995], ["Ge", 0.3736, 0.3764, 0.2995], ["Ge", 0.1264, 0.6236, 0.2995], ["Ge", 0.3736, 0.8764, 0.2995], ["Ge", 0.6264, 0.1236, 0.2995], ["Ge", 0.8736, 0.3764, 0.2995], ["Ge", 0.6264, 0.6236, 0.2995], ["Ge", 0.8736, 0.8764, 0.2995], ["Ge", 0.0014, 0.9986, 0.2558], ["Ge", 0.2486, 0.2514, 0.2558], ["Ge", 0.0014, 0.4986, 0.2558], ["Ge", 0.2486, 0.7514, 0.2558], ["Ge", 0.5014, 0.9986, 0.2558], ["Ge", 0.7486, 0.2514, 0.2558], ["Ge", 0.5014, 0.4986, 0.2558], ["Ge", 0.7486, 0.7514, 0.2558], ["Ge", 0.3736, 0.1236, 0.213], ["Ge", 0.3736, 0.6236, 0.213], ["Ge", 0.8736, 0.1236, 0.213], ["Ge", 0.8736, 0.6236, 0.213], ["Si", 0.1264, 0.3764, 0.213], ["Si", 0.1264, 0.8764, 0.213], ["Si", 0.6264, 0.3764, 0.213], ["Si", 0.6264, 0.8764, 0.213], ["Si", 0.2486, 0.9986, 0.1712], ["Si", 0.2486, 0.4986, 0.1712], ["Si", 0.7486, 0.9986, 0.1712], ["Si", 0.7486, 0.4986, 0.1712], ["Ge", 0.0014, 0.2514, 0.1712], ["Ge", 0.0014, 0.7514, 0.1712], ["Ge", 0.5014, 0.2514, 0.1712], ["Ge", 0.5014, 0.7514, 0.1712], ["Ge", 0.1264, 0.1236, 0.1284], ["Ge", 0.3736, 0.3764, 0.1284], ["Ge", 0.1264, 0.6236, 0.1284], ["Ge", 0.3736, 0.8764, 0.1284], ["Ge", 0.6264, 0.1236, 0.1284], ["Ge", 0.8736, 0.3764, 0.1284], ["Ge", 0.6264, 0.6236, 0.1284], ["Ge", 0.8736, 0.8764, 0.1284], ["Ge", 0.0068, 0.9932, 0.0848], ["Ge", 0.2452, 0.2494, 0.0841], ["Ge", 0.9967, 0.4987, 0.0874], ["Ge", 0.2527, 0.752, 0.0847], ["Ge", 0.4952, 0.0064, 0.0825], ["Ge", 0.745, 0.2584, 0.0831], ["Ge", 0.5022, 0.5021, 0.083], ["Ge", 0.7483, 0.7575, 0.0828], ["Ge", 0.3571, 0.1209, 0.0351], ["Ge", 0.3807, 0.6332, 0.0409], ["Ge", 0.8573, 0.101, 0.0463], ["Ge", 0.8765, 0.6188, 0.0431], ["Si", 0.1203, 0.3784, 0.0451], ["Si", 0.1338, 0.8716, 0.0397], ["Si", 0.635, 0.3928, 0.036], ["Si", 0.6244, 0.8899, 0.0404], ["Si", 0.2672, 0.9613, 0.9919], ["Si", 0.2457, 0.5048, 0.0079], ["Si", 0.7246, 0.0089, 0.9902], ["Si", 0.7367, 0.5455, 0.9942], ["Ge", 0.9617, 0.2619, 0.0154], ["Ge", 0.043, 0.7012, 0.0047], ["Ge", 0.4491, 0.3077, 0.0082], ["Ge", 0.5082, 0.7612, 0.9965], ["Si", 0.1574, 0.0501, 0.7616], ["Si", 0.8307, 0.6255, 0.7186], ["Si", 0.2763, 0.5966, 0.8077], ["O", 0.9066, 0.0269, 0.8325], ["O", 0.4233, 0.9638, 0.7129], ["Si", 0.3399, 0.536, 0.6576], ["O", 0.6753, 0.2657, 0.5648], ["O", 0.2778, 0.8659, 0.6575], ["O", 0.5425, 0.7628, 0.9426], ["O", 0.9846, 0.5643, 0.6092], ["O", 0.3312, 0.851, 0.5281], ["Si", 0.6348, 0.8579, 0.9236], ["Si", 0.1646, 0.3329, 0.674], ["O", 0.2184, 0.6888, 0.8402], ["Si", 0.3773, 0.6887, 0.7328], ["Si", 0.2057, 0.7611, 0.634], ["O", 0.1747, 0.3518, 0.7231], ["O", 0.181, 0.8112, 0.5892], ["O", 0.6109, 0.3178, 0.8457], ["O", 0.2019, 0.0047, 0.9491], ["Si", 0.7373, 0.5157, 0.4827], ["O", 0.0708, 0.2448, 0.8712], ["O", 0.9933, 0.9285, 0.9223], ["Si", 0.6878, 0.7992, 0.7794], ["O", 0.3013, 0.1659, 0.854], ["Si", 0.2851, 0.7208, 0.8828], ["O", 0.2408, 0.1875, 0.569], ["O", 0.911, 0.8364, 0.4341], ["O", 0.6327, 0.9733, 0.9529], ["O", 0.1165, 0.9326, 0.5238], ["O", 0.408, 0.7796, 0.8681], ["O", 0.1694, 0.6593, 0.4443], ["O", 0.3413, 0.5774, 0.7048], ["O", 0.8707, 0.3691, 0.5921], ["O", 0.7517, 0.7229, 0.7431], ["Si", 0.8426, 0.1558, 0.7127], ["O", 0.1971, 0.3222, 0.8078], ["Si", 0.6053, 0.2435, 0.8037], ["O", 0.1501, 0.5929, 0.9849], ["Si", 0.5048, 0.8587, 0.8444], ["O", 0.4751, 0.4243, 0.9], ["O", 0.041, 0.1616, 0.5295], ["O", 0.6386, 0.9118, 0.7514], ["Si", 0.7037, 0.3756, 0.723], ["O", 0.7506, 0.4707, 0.5299], ["Si", 0.1931, 0.8216, 0.5408], ["Si", 0.3545, 0.1776, 0.5386], ["Si", 0.7839, 0.248, 0.9453], ["O", 0.3497, 0.4992, 0.8346], ["Si", 0.3124, 0.3792, 0.4852], ["O", 0.34, 0.4064, 0.9862], ["O", 0.6278, 0.6335, 0.9992], ["O", 0.8647, 0.199, 0.9077], ["O", 0.8678, 0.6509, 0.8802], ["O", 0.947, 0.6023, 0.8115], ["O", 0.084, 0.1738, 0.7619], ["O", 0.8201, 0.2969, 0.7133], ["O", 0.25, 0.3702, 0.8882], ["O", 0.7741, 0.8168, 0.9216], ["Si", 0.9592, 0.68, 0.6373], ["O", 0.2044, 0.2915, 0.4732], ["Si", 0.5722, 0.1965, 0.5909], ["Si", 0.0278, 0.948, 0.8331], ["O", 0.923, 0.9813, 0.5628], ["Si", 0.8966, 0.714, 0.837], ["O", 0.7694, 0.6558, 0.4745], ["Si", 0.2043, 0.274, 0.8548], ["Si", 0.349, 0.4734, 0.8833], ["O", 0.7285, 0.1509, 0.9758], ["O", 0.7909, 0.7881, 0.8144], ["O", 0.6123, 0.9074, 0.6703], ["O", 0.7971, 0.5382, 0.949], ["Si", 0.3763, 0.1024, 0.817], ["O", 0.6876, 0.5097, 0.8799], ["O", 0.5095, 0.2954, 0.6198], ["O", 0.5023, 0.9467, 0.4766], ["Si", 0.6926, 0.0161, 0.6531], ["O", 0.202, 0.8054, 0.9103], ["Si", 0.8183, 0.5301, 0.8998], ["O", 0.1641, 0.5607, 0.7792], ["O", 0.3938, 0.39, 0.4444], ["O", 0.4742, 0.5189, 0.6426], ["O", 0.9667, 0.607, 0.7346], ["O", 0.0278, 0.5223, 0.4809], ["Si", 0.1511, 0.596, 0.4879], ["Si", 0.021, 0.5445, 0.7747], ["O", 0.262, 0.508, 0.499], ["O", 0.614, 0.3759, 0.6846], ["O", 0.4717, 0.1953, 0.7986], ["O", 0.6413, 0.3247, 0.7645], ["O", 0.041, 0.3825, 0.6535], ["O", 0.2913, 0.8927, 0.4516], ["Si", 0.1338, 0.9328, 0.9121], ["O", 0.276, 0.7915, 0.732], ["Si", 0.9973, 0.4212, 0.6074], ["Si", 0.742, 0.3937, 0.5719], ["O", 0.1829, 0.999, 0.7163], ["O", 0.8617, 0.1097, 0.7589], ["Si", 0.5691, 0.4134, 0.6394], ["O", 0.9975, 0.8125, 0.8448], ["Si", 0.0022, 0.0225, 0.5238], ["O", 0.3818, 0.6446, 0.7791], ["O", 0.0033, 0.4008, 0.7733], ["O", 0.0917, 0.3717, 0.573], ["Si", 0.054, 0.1153, 0.6494], ["Si", 0.1017, 0.2267, 0.568], ["O", 0.5028, 0.7469, 0.7179], ["Si", 0.1168, 0.3134, 0.7664], ["O", 0.1725, 0.1897, 0.6644], ["O", 0.8124, 0.9683, 0.6332], ["O", 0.2713, 0.4098, 0.6542], ["O", 0.4725, 0.1356, 0.5626], ["O", 0.7525, 0.5087, 0.7276], ["O", 0.6716, 0.3208, 0.9258], ["O", 0.8775, 0.2543, 0.8282], ["O", 0.1292, 0.99, 0.8663], ["O", 0.1087, 0.0955, 0.4386], ["O", 0.0242, 0.1804, 0.6067], ["Si", 0.8367, 0.1289, 0.807], ["Si", 0.9314, 0.2814, 0.8733], ["O", 0.1455, 0.6967, 0.5226], ["O", 0.3752, 0.8727, 0.986], ["Si", 0.6096, 0.3911, 0.8874], ["O", 0.3125, 0.5959, 0.9066], ["O", 0.0848, 0.9534, 0.788], ["O", 0.286, 0.0722, 0.7809], ["O", 0.5977, 0.4987, 0.4702], ["O", 0.2833, 0.6402, 0.6301], ["O", 0.4408, 0.9805, 0.83], ["O", 0.6927, 0.1293, 0.8104], ["O", 0.9642, 0.7319, 0.9594], ["O", 0.6037, 0.8948, 0.8776], ["O", 0.8762, 0.3251, 0.9747], ["O", 0.5684, 0.7825, 0.8081], ["O", 0.0841, 0.7235, 0.6579], ["O", 0.9225, 0.7854, 0.6064], ["O", 0.6222, 0.143, 0.4434], ["O", 0.726, 0.096, 0.6926], ["Si", 0.8943, 0.85, 0.9456], ["Si", 0.2905, 0.9097, 0.7041], ["Si", 0.5467, 0.8858, 0.7135], ["O", 0.3837, 0.3104, 0.5211], ["O", 0.6245, 0.0922, 0.6191], ["O", 0.8224, 0.428, 0.4529], ["O", 0.6695, 0.4621, 0.608], ["O", 0.0444, 0.9759, 0.6352], ["O", 0.8497, 0.9337, 0.9831], ["O", 0.9579, 0.1309, 0.6854], ["Si", 0.9283, 0.9286, 0.6084], ["O", 0.9059, 0.4188, 0.8873], ["Si", 0.3635, 0.9421, 0.4911], ["O", 0.9305, 0.0129, 0.4819], ["O", 0.3289, 0.0788, 0.5033], ["O", 0.854, 0.6586, 0.6709]]}, "definitions": "The barrier for holes is the channel's valence edge less the insulator's, and that for electrons is the insulator's conduction edge less the channel's. By our own rule, the glass's valence edge passes over one filled level for every 20 anions, which in oxides usually puts it 0.2 to 0.7 eV under the highest, and with nitrogen can put it further. Its conduction edge passes over up to as many empty levels that are spread over fewer than ten atoms.", "run_times": ["r²SCAN and HSE06 on the channel's crystal in our DFT code (8 atoms): 227 s on 16 vCPUs (AMD EPYC).", "melt, quench and vibrations of the glass with PET-MAD, 6 runs (117 atoms): 2,438 to 2,602 s each on 4 vCPUs (AMD EPYC).", "r²SCAN relaxation of the glass in our DFT code, 6 runs (117 atoms): 114 to 294 s each on 16 vCPUs (AMD EPYC, Intel Xeon).", "levels of the glass in our DFT code, once with HSE06 and twice with dielectric-dependent PBE0, 6 runs (117 atoms): 205 to 374 s each on 16 vCPUs (AMD EPYC, Intel Xeon).", "melt and quench of the insulator on the channel with PET-MAD, 10 runs (242 atoms): 993 to 1,383 s each on 16 vCPUs (AMD EPYC).", "r²SCAN relaxation of the stack in our DFT code, 10 runs (242 atoms): 190 to 1,127 s each on 16 vCPUs (AMD EPYC, Intel Xeon)."]}